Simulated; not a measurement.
{"reaction": "InH2F → InH2 + F", "what": "Loss of F from fluorodihydridoindium as a radical, in the gas", "about": "Each species is calculated as one uncharged molecule in vacuum, in its lowest form found, whatever its form in a real solid, liquid or vapour. Molecules are chosen to fill series, and some have never been made.", "series": ["Loss of F from MH2F as a radical, in the gas", "Loss of X from InH2X as a radical, in the gas", "Loss of F from InFZ2 as a radical, in the gas", "Loss of F from InFₙH₃₋ₙ as a radical, in the gas"], "method": {"program": "The DFT code, in Gaussian basis sets, with all electrons and scalar relativity (X2C).", "structures": "Shapes, conformers and spins were searched with the learned potential OrbMol-v2. The lowest few of each spin were then relaxed in PBE0-D3(BJ), which also gave the harmonic vibrations. That used x2c-TZVPPall on C and H, and the energies' basis on other atoms.", "energies": "Single points on those structures, each with a search for lower electronic states, in x2c-TZVPPall (quadruple zeta from K on) with added diffuse functions, and with no counterpoise correction. Open shells are unrestricted, and so is a singlet where that lowers it. Each species has the spin that is lowest in ωB97M-V, which is the main method. ωB97M(2) is a double hybrid.", "CCSD(T)": "On restricted Hartree–Fock orbitals, in x2c-TZVPPall, plus MP2's change on going to x2c-QZVPPall with added diffuse functions. Hf to Hg instead have cc-pwCVTZ-PP and cc-pwCVQZ-PP, with core potentials. The valence is correlated, with any shells just under it, and the rest is frozen. It isn't extrapolated to a complete basis.", "thermal_terms": "An ideal gas at 1 bar, of rigid rotors with PBE0-D3(BJ)'s unscaled harmonic vibrations. The entropy of modes under about 100 cm⁻¹ is damped by Grimme's formula. Only one conformer counts, so entropies and free energies of floppy molecules are rough. All the methods share these terms, and the spin–orbit shift.", "charges_and_bond_orders": "Intrinsic charges and spin populations come from the DFT code's own form of intrinsic atomic orbitals, and bond orders are Wiberg–Mayer indices in similar orbitals.", "spin_orbit_coupling": "Its shift is that of self-consistent two-component PBE0, in a triple-zeta basis with spin–orbit core potentials on heavy atoms. A light degenerate radical has its first-order lowering instead, and a free F, Cl or Br atom has its hydride's shift plus that lowering (an atom's from the DFT code's built-in PBE atom)."}, "check_against_measurements": "This reaction counts as unchecked, as the check had too few cases like it. On 36 measured main-group bond enthalpies (nearly all to H, halogens or alkyls, and none of them to Ga or In), ωB97M-V is off by a mean of 10 kJ/mol (3.1%), and passes the marks that were set beforehand.", "check_of_the_search": "Of 139 random reactions that were searched again, with 2.5 times the effort and other random starts, 0 of 263 species and 2 of 32 saddles came out over 4 kJ/mol lower. The largest fall in a barrier was 41 kJ/mol (13%). The reaction enthalpies moved by a mean of 0.1 kJ/mol (0.04%). That leaves out 1 whose repeat hadn't ended.", "products_less_reactants": {"enthalpy_at_298_K_kJ_per_mol": {"ωB97M-V": 498.4, "PBE0-D3(BJ)": 483.0, "r²SCAN-D4": 493.8, "ωB97M(2)": 497.6, "CCSD(T)": 495.4}, "agreement": "The 5 values agree on its sign. They span 15 kJ/mol, or 3% of ωB97M-V's.", "its_parts_kJ_per_mol": {"ωB97M-V electronic energy": 507.4, "spin–orbit shift": -2.1, "PBE0-D3(BJ) zero-point energy": -11.6, "heating to 298 K": 4.7}, "PBE0-D3(BJ)_entropy_at_298_K_J_per_mol_K": 128, "ωB97M-V_Gibbs_energy_at_1_bar_kJ_per_mol": {"298 K": 460, "500 K": 434, "700 K": 408}, "D3(BJ)_dispersion's_part_of_PBE0's_value_kJ_per_mol": 1.0}, "the_broken_bond_in_PBE0-D3(BJ)": {"ligand": "F", "distances_Å": {"In–F": 1.962}, "bond_order": 0.62, "relaxed_force_constant_N_per_m": 310, "ligand's_intrinsic_charge_e": -0.63, "ligand's_Bader_charge_e": -0.75, "electronic_energy_to_part_the_unrelaxed_fragments_kJ_per_mol": 503, "their_relaxation_afterwards_kJ_per_mol": {"the rest": -12, "the ligand": 0}}, "ceilings_on_the_rate": {"method": "A rough ceiling, as no path was searched: the equilibrium constant, times the rate at which the two products would rejoin if every collision of hard spheres 5 Å across did so, and at most kT/h. A barrier to rejoining, a change of spin or the need to line up makes the real rate lower, perhaps by powers of ten. It's the forward rate alone, in the high-pressure limit, so a small molecule at a reactor's pressure can be far slower, and a surface far faster. The rates aren't checked against measurements, and an error of 10 kJ/mol changes one 8-fold at 300 °C. The methods share their entropies, whose error can be tenfold too, and isn't in the spread.", "200 °C": {"log10_of_the_rate_per_s": {"ωB97M-V": -38.3, "PBE0-D3(BJ)": -36.6, "r²SCAN-D4": -37.8, "ωB97M(2)": -38.2, "CCSD(T)": -38.0}, "spread_across_methods_in_powers_of_ten": 1.7, "in_ωB97M-V": {"set_by": "the products' parting", "ΔH_kJ_per_mol": 499, "log10_of_the_prefactor_of_exp(−ΔH/RT)_per_s": 16.8}}, "300 °C": {"log10_of_the_rate_per_s": {"ωB97M-V": -28.8, "PBE0-D3(BJ)": -27.4, "r²SCAN-D4": -28.3, "ωB97M(2)": -28.7, "CCSD(T)": -28.5}, "spread_across_methods_in_powers_of_ten": 1.4, "in_ωB97M-V": {"set_by": "the products' parting", "ΔH_kJ_per_mol": 499, "log10_of_the_prefactor_of_exp(−ΔH/RT)_per_s": 16.7}}, "400 °C": {"log10_of_the_rate_per_s": {"ωB97M-V": -22.0, "PBE0-D3(BJ)": -20.8, "r²SCAN-D4": -21.7, "ωB97M(2)": -22.0, "CCSD(T)": -21.8}, "spread_across_methods_in_powers_of_ten": 1.2, "in_ωB97M-V": {"set_by": "the products' parting", "ΔH_kJ_per_mol": 499, "log10_of_the_prefactor_of_exp(−ΔH/RT)_per_s": 16.7}}}, "species": [{"species": "InH2F", "name": "fluorodihydridoindium", "formula": "H2FIn", "spin": "singlet", "starts_relaxed": {"by the learned potential": 16, "by DFT, until clearly higher": 3}, "in_PBE0-D3(BJ)": {"bonds_to_the_centre": [{"ligand": "H", "count": 2, "distances_Å": {"In–H": 1.703}, "bond_order": 0.92, "relaxed_force_constant_N_per_m": 204, "ligand's_intrinsic_charge_e": -0.17}, {"ligand": "F", "count": 1, "distances_Å": {"In–F": 1.962}, "bond_order": 0.62, "relaxed_force_constant_N_per_m": 310, "ligand's_intrinsic_charge_e": -0.63}], "angles_degrees": {"F–In–H": [110], "H–In–H": [139]}, "centre's_charge_e": {"intrinsic": 0.98, "Bader": 1.38}, "dipole_moment_D": 3.13, "highest_filled_level_eV": -8.77, "orbital_gap_eV": 6.9, "zero_point_energy_kJ_per_mol": 35.0, "entropy_at_298_K_J_per_mol_K": 265, "strongest_harmonic_infrared_bands_[cm⁻¹,km/mol]": [[406, 53], [536, 206], [559, 119], [1871, 24], [1885, 226]], "atoms_Å": "In 0.000 0.000 0.000; H 0.078 0.951 -1.411; H 0.984 -0.446 1.317; F -1.767 -0.838 0.156"}}, {"species": "InH2", "name": "indium dihydride", "formula": "H2In", "spin": "doublet", "⟨S²⟩_in_ωB97M-V": 0.753, "starts_relaxed": {"by the learned potential": 8, "by DFT, until clearly higher": 3}, "in_PBE0-D3(BJ)": {"bonds_to_the_centre": [{"ligand": "H", "count": 2, "distances_Å": {"In–H": 1.758}, "bond_order": 0.94, "relaxed_force_constant_N_per_m": 160, "ligand's_intrinsic_charge_e": -0.17}], "angles_degrees": {"H–In–H": [121]}, "centre's_charge_e": {"intrinsic": 0.35, "Bader": 0.72}, "centre's_intrinsic_spin_population": 0.8, "dipole_moment_D": 0.42, "highest_filled_level_eV": -5.42, "orbital_gap_eV": 2.86, "zero_point_energy_kJ_per_mol": 23.4, "entropy_at_298_K_J_per_mol_K": 234, "strongest_harmonic_infrared_bands_[cm⁻¹,km/mol]": [[605, 144], [1625, 130], [1686, 473]], "atoms_Å": "In 0.000 0.000 0.000; H 0.752 0.451 -1.524; H 0.871 -0.969 1.181"}}, {"species": "F", "name": "fluorine atom", "formula": "F", "smiles": "[F]", "spin": "doublet", "⟨S²⟩_in_ωB97M-V": 0.752}], "run_times": ["search over shapes, conformers and spins, with the learned potential OrbMol-v2, 2 runs (3 to 4 atoms): 9 to 19 s each on 4 vCPUs (AMD EPYC).", "PBE0-D3(BJ) relaxations and vibrations, in the DFT code, 3 runs (1 to 4 atoms): 4 to 74 s each on 4 vCPUs (AMD EPYC).", "single points in four functionals, with PBE0's charges and bond orders, in the DFT code, 3 runs (1 to 4 atoms): 3 to 20 s each on 4 vCPUs (AMD EPYC).", "PBE0 single points without and with spin–orbit coupling, in the DFT code, 3 runs (2 to 4 atoms): 3 to 9 s each on 4 vCPUs (AMD EPYC).", "CCSD(T) in a triple-zeta basis, and MP2 in a quadruple-zeta one, in the DFT code, 3 runs (1 to 4 atoms): 4 to 17 s each on 4 vCPUs (AMD EPYC).", "PBE0-D3(BJ) single points of the two unrelaxed fragments, in the DFT code (3 atoms): 5 s on 4 vCPUs (AMD EPYC)."]}